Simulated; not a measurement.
{"formula": "PaCo5P2", "space_group": "Immm", "property": "orbital make-up of the electronic states", "method": {"name": "r²SCAN, with Löwdin's projections of the states", "program": "our DFT code", "known_error": "In our tests on 61 crystals, our DFT code and VASP agreed within 0.05 eV on a centre and 1 point on a share nine times in ten, but another choice of orbitals often changes a share by 10 to 60% of itself, and typically moves a centre by 0.1 eV, or by 0.3 for an early metal's d and 0.7 for a metal's p."}, "notes": ["Our DFT code projects the states on free atoms' orbitals, made orthogonal by Löwdin's method, and our own script averages over energy, so counts and shares are approximate.", "A shell's centre is the mean energy of the middle 80% of its filled states, over all its element's atoms, and its marks are the means around their 10% and 90% points. Its count includes its share of the bonds, so a formally empty shell has one too.", "Energies are from the Fermi level, and states are counted down to −12 eV, or −17 for Pa 6d and P 3p. A shell may have gaps between its marks, so its centre is a mean and needn't be a level. Weight in a distant band can pull a mark far out, and the centre too.", "In reality the 5f states of Pa are much changed by spin–orbit coupling and by correlation, which are left out, so their figures are only a rough guide.", "Densities of states are of both spins, and are converged to about 5%, except beside narrow peaks and in dips. Those at the Fermi level are averaged over about 0.1 eV, so beside a steep edge they take in its tail.", "The rest of the states lies in shells that aren't named, such as most elements' outer s, or in no orbital, as between the atoms. Most metals' empty p shells aren't projected on, so their neighbours' counts and shares take in part of that weight.", "The d shell of Pa is wide enough to take in part of the neighbours' states, so its weight in the filled states and at the Fermi level can be too high.", "The remaining notes are on the crystal's structure and ground state.", "Few compounds of Pa have been made, so a missing competing phase is likelier than usual.", "r²SCAN puts the magnetic metals Cr, Fe and Co too low in energy beside many of their compounds, so one that has been made can seem unstable, most of all where that element is among its competing phases.", "DFT can miss strong correlation in the 5f bands of protactinium, so the real states at the Fermi level may be quite different."], "caution": "The crystal's structure or ground state is in some doubt; see the notes after the results.", "values": {"filled_shells": {"Pa 6d": {"electrons_per_atom": 3.4, "centre_eV": -3.55, "lower_mark_eV": null, "upper_mark_eV": -1.0}, "Pa 5f": {"electrons_per_atom": 1.7, "centre_eV": -1.59, "lower_mark_eV": -4.3, "upper_mark_eV": -0.5}, "Co 3d": {"electrons_per_atom": 7.9, "centre_eV": -2.11, "lower_mark_eV": -4.4, "upper_mark_eV": -0.7}, "P 3p": {"electrons_per_atom": 3.5, "centre_eV": -5.63, "lower_mark_eV": -7.3, "upper_mark_eV": -2.7}}, "states_at_the_fermi_level_per_eV_per_atom": 0.48, "mean_states_per_eV_per_atom_in_ranges_from_the_fermi_level": {"−1.5 to 0 eV": 1.35, "−0.3 to 0 eV": 0.51, "0 to 0.3 eV": 0.57, "0 to 1.5 eV": 1.31}, "shares_at_the_fermi_level_percent": {"Co 3d": 71, "Pa 5f": 13, "P 3p": 5, "Pa 6d": 5, "the rest": 7}, "states_at_the_fermi_level_per_eV_per_atom_of_its_element": {"Pa 6d": 0.18, "Pa 5f": 0.48, "Co 3d": 0.54, "P 3p": 0.098}}, "structure": {"cell": {"a": 3.589, "b": 6.246, "c": 8.77}, "sites": [["Pa", "2a", 0, 0, 0], ["Co", "2d", 0.5, 0, 0.5], ["Co", "8l", 0, 0.1951, 0.3539], ["P", "4j", 0.5, 0, 0.2593]], "relaxed_in": "r²SCAN", "starting_structure": "a calculated one from the Open Quantum Materials Database"}, "ground_state": {"method": "r²SCAN", "program": "our DFT code", "energy_above_hull_meV_per_atom": 72, "magnetic_order": "ferrimagnetic", "kind_of_order_is_decided_in_this_method": false}, "notes_on_the_results": {"notes": ["Part of Pa 6d lies far down, among the s bands, which pull its lower mark down to −9.2 eV, so that isn't given as a value.", "Within 1.5 eV of the Fermi level the density of states, per eV and atom and averaged over about 0.1 eV, is highest (2.53) at +1.35 eV. Within 1.5 eV of the Fermi level it is lowest (0.46) at −0.05 eV.", "The remaining notes are on the crystal's structure and ground state.", "The magnetic order is undecided, since the lowest states are too close to rank with confidence. DFT often gives a metal weak moments that the real one lacks, so this one's may not be real."]}, "run_times": {"this_property": ["Our DFT code, r²SCAN single point with density of states (8 atoms, 11×11×11 k-mesh, 21×21×21 k-mesh for the density of states, spin-polarised): 2.7 min on 16 vCPUs (Intel Xeon)."]}}